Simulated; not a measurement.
{"formula": "FeCl3", "space_group": "P312", "property": "piezoelectric response", "method": {"name": "r²SCAN+U+rVV10 (U = 2.5 eV on Fe), from the Berry phases and stresses of strained cells, the Born charges and the vibrations at Γ, at 0 K, with those charges from Berry phases, and with the electronic permittivity in HSE06, in its magnetic order", "program": "dft", "known_error": "In our tests of r²SCAN on three crystals like wurtzite, d₃₃ was 2 to 20% from the measured one, and a soft crystal's coefficients, or those whose electrons' and atoms' parts largely cancel, can be much further off; none of those tests was on a magnet."}, "notes": ["Perturbation theory here doesn't take r²SCAN with spin, so the electronic permittivity, on which k² and g rest in part, is HSE06's. In our tests HSE06's electronic permittivity was 5% below the measured one in MnO, and 7 to 25% below PBEsol+U's in four oxides.", "The coefficients are the independent ones of one domain, in Voigt's notation, with x along a and y in the plane of a and b. e is for a held strain, and d for a free crystal. Both change sign in the inverted crystal.", "The remaining notes are on the crystal's structure and ground state.", "In our tests on five chlorides and bromides, the gap in r²SCAN with a U was up to 1.5 eV too narrow.", "r²SCAN+U+rVV10 can choose the wrong magnetic order, or give one to a crystal that really has none."], "caution": "Some of these results are doubtful; see the notes after them.", "values": {"largest_longitudinal_e_C_per_m2": 0.0, "largest_longitudinal_d_pC_per_N": 0.0, "largest_shear_d_pC_per_N": 0.0, "size_of_hydrostatic_d_pC_per_N": 0.0, "largest_longitudinal_g_mV_m_per_N": 0.0, "largest_thickness_coupling_k2_percent": 0.0, "largest_shear_thickness_coupling_k2_percent": 0.0, "largest_clamped_film_e31f_C_per_m2": 0.0, "largest_harvesting_figure_GPa": 0.0, "e_C_per_m2": {"e14": 0.0, "e22": 0.0}, "d_pC_per_N": {"d14": 0.0, "d22": 0.0}, "elastic_constants_GPa": {"C11": 59.2, "C12": 18.7, "C13": 3.9, "C33": 26.2, "C44": 4.7, "C15": 0.7}}, "structure": {"cell": {"a": 6.067, "c": 17.413}, "sites": [["Fe", "1a", 0, 0, 0], ["Fe", "1c", "1/3", "2/3", 0], ["Fe", "2g", 0, 0, 0.3324], ["Fe", "2i", "2/3", "1/3", 0.3326], ["Cl", "6l", 0.0219, 0.3336, 0.0785], ["Cl", "6l", 0.3331, 0.0199, 0.4107], ["Cl", "6l", 0.3337, 0.0225, 0.7462]], "relaxed_in": "r²SCAN+U+rVV10 (U = 2.5 eV on Fe)", "starting_structure": "a calculated one from the Open Quantum Materials Database"}, "ground_state": {"method": "r²SCAN+U+rVV10", "program": "dft", "energy_above_hull_meV_per_atom": 0, "magnetic_order": "antiferromagnetic"}, "notes_on_the_results": {"notes": ["The longitudinal e is largest in size along the lattice's [1 −1 0], at 0.00 C/m². Of that, 0.00 comes from the electrons with the atoms held, and 0.00 from the atoms' shifts.", "A plate's most nearly longitudinal thickness vibration has a coupling k² of under 0.1%, however the plate is cut. A shear thickness vibration's k² is under 0.1% in any cut.", "In a film that its substrate holds in the plane, the transverse coefficient e₃₁,f, which is the charge on its faces for a stretch in the plane, is up to 0.00 C/m² in size, with the film's normal along the lattice's [1 −1 0]. The harvesting figure e₃₁,f²/ε is under 0.1 GPa.", "In size, the largest longitudinal d is 0.0 pC/N, along the lattice's [1 −1 0]. The largest voltage coefficient g of a plate with electrodes on its faces, which is d over the free crystal's permittivity, both along its normal, is 0.0 mV m/N, along the lattice's [1 −1 0]. The largest shear coefficient of any cut is 0.0 pC/N in size, with the field along (x, y, z) = (−1.00, 0.00, 0.07), and the shear in the plane normal to the field. The crystal isn't polar, so an equal pressure on all sides gives no polarisation.", "No total e here reaches 0.1 C/m², and two programs' values can differ by 0.02 C/m², so e and the figures that follow from it are rough.", "The lowest vibration at Γ, at 20 cm⁻¹, is too near zero to tell whether the crystal would distort.", "A comparison in PBEsol, with a U of 3.5 eV on Fe, without dispersion forces, on the crystal relaxed again, gave no result. With the atoms free, the lowest eigenvalue of the elastic constants, which counts a shear's constant twice, is 0.8 GPa. That rests on soft vibrations, a small error in which would change it greatly, so the calculation can't tell whether the crystal is mechanically stable. That relaxation, and any run in PBEsol with phonons or Berry phases, count in this record's times, but not in its values."]}, "run_times": {"this_property": ["r²SCAN+U+rVV10 finite-difference Γ-point phonons with their ground state (48 atoms, 25 k-points, spin-polarised): 32 min on 16 vCPUs (Intel Xeon).", "r²SCAN+U+rVV10 single point with Berry-phase polarisation, 30 runs (48 atoms, spin-polarised): from 30 s (16 k-points) to 4.2 min (50 k-points) on 16 vCPUs, summing to 76 min.", "HSE06 single point (48 atoms, 9 k-points, spin-polarised): 3.1 min on 16 vCPUs (Intel Xeon).", "HSE06 DFPT permittivity and Born charges with their ground state (48 atoms, 9 k-points, further k-points of its own for the field's response, spin-polarised): 34 min on 32 vCPUs (AMD EPYC).", "PBEsol+U single point (48 atoms, 16 k-points, spin-polarised): 14 s on 16 vCPUs (Intel Xeon).", "PBEsol+U relaxation, 3 runs (48 atoms, spin-polarised): from 42 s (16 k-points, 2 steps) to 67 s (36 k-points, 2 steps) on 16 vCPUs (Intel Xeon), summing to 2.8 min.", "PBEsol+U single point with band energies, 2 runs (48 atoms, 36 k-points, spin-polarised): 43 s (bands at 14 k-points) and 1.7 min (bands at 27 k-points) on 16 vCPUs (Intel Xeon).", "PBEsol+U DFPT Γ-point phonons, permittivity and Born charges with their ground state (48 atoms, 25 k-points, further k-points of its own for the field's response, spin-polarised): 15 min on 16 vCPUs (Intel Xeon).", "PBEsol+U single point with Berry-phase polarisation, 5 runs (48 atoms, 36 k-points, spin-polarised): 29 to 61 s each on 16 vCPUs (Intel Xeon), summing to 4.3 min.", "Together these used 54 vCPU-hours."]}}